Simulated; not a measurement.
{"formula": "Ag8AuIn2", "space_group": "C2/m", "property": "orbital make-up of the electronic states", "method": {"name": "r²SCAN, with Löwdin's projections of the states", "program": "our DFT code", "known_error": "In our tests on 61 crystals, our DFT code and VASP agreed within 0.05 eV on a centre and 1 point on a share nine times in ten, but another choice of orbitals often changes a share by 10 to 60% of itself, and typically moves a centre by 0.1 eV, or by 0.3 for an early metal's d and 0.7 for a metal's p."}, "notes": ["Our DFT code projects the states on free atoms' orbitals, made orthogonal by Löwdin's method, and our own script averages over energy, so counts and shares are approximate.", "A shell's centre is the mean energy of the middle 80% of its filled states, over all its element's atoms, and its marks are the means around their 10% and 90% points. Its count includes its share of the bonds, so a formally empty shell has one too.", "Energies are from the Fermi level, and states are counted down to −12 eV, or −17 for In 5s and In 5p. A shell may have gaps between its marks, so its centre is a mean and needn't be a level. Weight in a distant band can pull a mark far out, and the centre too.", "Densities of states are of both spins, and are converged to about 5%, except beside narrow peaks and in dips. Those at the Fermi level are averaged over about 0.1 eV, so beside a steep edge they take in its tail.", "These states are calculated without spin–orbit coupling, which would split Au 5d and In 5p."], "caution": "Some of these results are doubtful; see the notes after them.", "values": {"filled_shells": {"Ag 4d": {"electrons_per_atom": 9.8, "centre_eV": -4.94, "lower_mark_eV": -6.2, "upper_mark_eV": -3.6}, "Au 5d": {"electrons_per_atom": 9.8, "centre_eV": -4.25, "lower_mark_eV": -6.2, "upper_mark_eV": -3.0}, "In 5s": {"electrons_per_atom": 1.4, "centre_eV": -5.81, "lower_mark_eV": -8.7, "upper_mark_eV": -1.0}, "In 5p": {"electrons_per_atom": 2.5, "centre_eV": -3.44, "lower_mark_eV": -6.9, "upper_mark_eV": -0.5}}, "states_at_the_fermi_level_per_eV_per_atom": 0.26, "mean_states_per_eV_per_atom_in_ranges_from_the_fermi_level": {"−1.5 to 0 eV": 0.28, "−0.3 to 0 eV": 0.28, "0 to 0.3 eV": 0.25, "0 to 1.5 eV": 0.25}, "shares_at_the_fermi_level_percent": {"In 5p": 33, "Ag 4d": 12, "In 5s": 8, "Au 5d": 2, "the rest": 45}, "states_at_the_fermi_level_per_eV_per_atom_of_its_element": {"Ag 4d": 0.043, "Au 5d": 0.061, "In 5s": 0.11, "In 5p": 0.47}}, "structure": {"cell": {"a": 15.015, "b": 4.181, "c": 6.651, "beta": 106.7}, "sites": [["Ag", "4i", 0.0882, 0, 0.4512], ["Ag", "4i", 0.1777, 0, 0.9126], ["Ag", "4i", 0.3647, 0, 0.8177], ["Ag", "4i", 0.457, 0, 0.2713], ["Au", "2a", 0, 0, 0], ["In", "4i", 0.2775, 0, 0.3512]], "relaxed_in": "r²SCAN", "starting_structure": "a calculated one from the Alexandria database"}, "ground_state": {"method": "r²SCAN", "program": "our DFT code", "energy_above_hull_meV_per_atom": 41, "magnetic_order": "none"}, "notes_on_the_results": {"notes": ["Within 1.5 eV of the Fermi level the density of states, per eV and atom and averaged over about 0.1 eV, is highest (0.29) at −1.30 eV. Within 1.5 eV of the Fermi level it is lowest (0.24) at +1.05 eV.", "The rest of the states lies in shells that aren't named, such as most elements' outer s, or in no orbital, as between the atoms. At the Fermi level it is so large that the named shells are a poor description. Most metals' empty p shells aren't projected on, so their neighbours' counts and shares take in part of that weight."]}, "run_times": {"this_property": ["Our DFT code, r²SCAN single point with density of states (11 atoms, 486 k-points, 2,816-point k-mesh for the density of states): 3.4 min on 16 vCPUs (Intel Xeon)."]}}